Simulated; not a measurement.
{"formula": "GeSi3", "space_group": "P-4m2", "property": "a dopant's or impurity's charge states, levels and formation energy", "of": {"defect": "Cu on Ge's site"}, "series": ["Guests on Ge's site in GeSi3 (P-4m2)", "Cu on Ge's site in different crystals"], "results": {"r²SCAN": {"method": {"name": "r²SCAN supercell at one k-point, searched from several starting structures in PBEsol, corrected for its size, and set against HSE06's band edges, with the energies of the states that are stable or nearly so from a larger supercell of 96 atoms at four k-points", "program": "VASP 6.6.1 for the supercells and the alignment of the band edges, and our DFT code for the host's permittivities, gap in HSE06 and competing phases, with our own scripts for the search, the relaxations and the size correction", "known_error": "As it's run here, against 45 measured levels of 3d metals on a site (19 in Si or Ge), this method was 0.21 eV off on average, or 17% of the gap (101% at worst), and mostly too high, where guessing mid-gap is 24% off. Any that it didn't find in the gap (8) count as at its edge. That missed our pass mark, since it often mistook the change from one guest to another. As it's run here, 30 levels of 3d metals were 0.19 eV from measured ones on average, or 22% of their mean depth, and mostly too high. Any that it didn't find in the gap (1) count as at its edge. For impurities of all sorts it missed our pass mark in Ge, since it lacked over a fifth of the levels and it often mistook the change from one guest to another: 29 levels were 24% of the gap off on average, and mostly too high. The tests of the method as it's run here weren't blind: the calculation, and our rules for which values count, were refined after results on those cases had been seen, though nothing was fitted to them. With earlier builds and no larger supercell, a blind test passed our mark on 28 levels of Ti to Cu, nearly all in tetrahedral semiconductors, whose depths were 0.18 eV from measured ones on average (21% of the mean depth), though both in gaps of over 3.5 eV were 0.8 eV too high. Formation energies were checked only for 8 interstitial 3d metals in Si, and were 0.43 eV (16%) from measured ones on average, and mostly too low.", "formation_energies": "They are VASP's, all shifted by under 0.01 eV, which is our DFT code's difference from it on single points at a charge of 0, each with its own elements. That is because VASP's PAW files here are lighter."}, "values": {"host_band_gap_in_HSE06_eV": 0.92, "stable_charges": [0, -1, -2], "transition_levels": [{"charges": "0/-1", "above_valence_band_eV": 0.47, "below_conduction_band_eV": 0.45}, {"charges": "-1/-2", "above_valence_band_eV": 0.9, "below_conduction_band_eV": 0.02}], "formation_energy_with_fermi_level_at_valence_band_top_eV": {"+1": 2.54, "0": 2.39, "-1": 2.86, "-2": 3.76, "-3": 5.27}, "formation_energy_with_fermi_level_in_mid_gap_eV": 2.39, "growth_for_these_energies": {"favours_the_defect": "most", "chemical_potentials_from_elements_at_0_K_eV": {"Cu": -0.1, "Ge": 0.0}, "in_equilibrium_with": ["the phases into which the crystal would decompose, in its place", "elemental Ge", "elemental Si", "solid Cu₄Si from our own calculations"]}, "unpaired_electrons": {"0": 1, "-1": 0, "-2": 1}, "capture_of_a_carrier": {"check_of_the_relaxation_energy": {"method": "r²SCAN in VASP, on its own structures, corrected for each cell's size", "in_the_first_supercell_at_one_k_point_eV": 0.12, "in_96_atoms_with_four_k_points_eV": 0.08}, "charge_before": -1, "captures": "hole", "zero_phonon_line_eV": 0.47, "relaxation_energy_eV": 0.12, "mean_phonon_energy_meV": 31, "huang_rhys_factor": 3.9, "classical_barrier_to_nonradiative_capture_eV": 0.25, "emission_peak_if_radiative_eV": 0.35, "emission_width_at_300_K_eV": 0.2}}, "bader_charges": {"method": "Bader's partition of r²SCAN's density in our DFT code, on VASP's structures and spins, in units of e. They are usually much smaller than formal charges.", "doubt": "For this defect, or for many in silicon, our DFT code warned of the partition, or left some electrons in basins without a nucleus. So all these charges may be far off.", "by_the_cell's_charge": {"0": {"guest": -0.34, "atom_that_it_replaces": -0.38, "nearest_neighbours": [{"element": "Si", "count": 4, "mean_charge": 0.19, "in_the_perfect_crystal": 0.17}]}, "−1": {"guest": -0.39, "atom_that_it_replaces": -0.38, "nearest_neighbours": [{"element": "Si", "count": 4, "mean_charge": 0.27, "in_the_perfect_crystal": 0.17}]}, "−2": {"guest": -0.4, "atom_that_it_replaces": -0.38, "nearest_neighbours": [{"element": "Si", "count": 4, "mean_charge": 0.33, "in_the_perfect_crystal": 0.17}]}}}, "second_code": {"method": "Our DFT code repeated the stable states in r²SCAN as single points on VASP's structures and spins, with its own PAW files and its own energies of the elements. It then searched each for a lower electronic state, with the spin free and the atoms held. The structures, the band edges, any change in a larger supercell and any hydrogen-like estimate are taken from the first calculation, so those aren't checked.", "levels_above_valence_band": {"(0/−1)": {"VASP_eV": 0.47, "dft_eV": 0.46, "difference_as_percent_of_the_gap": -1.6}, "(−1/−2)": {"VASP_eV": 0.9, "dft_eV": 0.9, "difference_as_percent_of_the_gap": -0.5}}, "formation_energy_from_the_elements_in_mid_gap": {"VASP_eV": 2.28, "dft_eV": 2.29, "difference_as_percent": 0.2}, "search_by_charge": {"0": "It found no state more than 0.05 eV lower.", "−1": "It found no state more than 0.05 eV lower.", "−2": "It found no state more than 0.05 eV lower."}}, "g0w0": {"method": "Our DFT code ran G₀W₀ from r²SCAN, without spin–orbit coupling, on the host's own cell, with a k-mesh of 4×4×3, and on the defect's closed shells, with the supercell's 48 sites and one k-point. A closed shell's quasiparticle gives the level with the atoms held, and our own code corrects that for the cell's size, taking its charge as a point. VASP's energy of the relaxation that follows is added where an electron leaves, and subtracted where one arrives. A level that takes several electrons at once is the mean of its steps. These levels weren't converged in the cell's size or checked against measurements, and a d or f level can depend strongly on the functional from which G₀W₀ starts.", "host's_gap_eV": 1.05, "levels": {"(−1/−2)": {"r²SCAN's_level_as_percent_of_HSE06's_gap": 98, "G₀W₀'s_level_above_its_valence_band_eV": 0.95, "as_percent_of_its_gap": 90, "steps": [{"from_charge": -1, "to_charge": -2, "G₀W₀'s_level_with_the_atoms_held_eV": 1.2, "r²SCAN's_relaxation_energy_eV": 0.09, "change_in_a_larger_supercell_eV": -0.17}]}}}}, "HSE06": {"method": {"name": "HSE06 supercell at one k-point, with the atoms relaxed from where r²SCAN left them after a search in PBEsol, and corrected for its size, with r²SCAN's changes of energy in a larger supercell of 96 atoms at four k-points", "program": "Our DFT code, after the semilocal runs in VASP 6.6.1, with our own scripts for the search, the relaxations and the size correction", "known_error": "As it's run here, against 45 measured levels of 3d metals on a site (19 in Si or Ge), this method was 0.18 eV off on average, or 16% of the gap (101% at worst), where guessing mid-gap is 24% off. Any that it didn't find in the gap (7) count as at its edge. That missed our pass mark, since it often mistook the change from one guest to another. As it's run here, 30 levels of 3d metals were 0.18 eV from measured ones on average, or 21% of their mean depth. Any that it didn't find in the gap (5) count as at its edge. For impurities of all sorts it missed our pass mark in Ge, since it lacked over a fifth of the levels and it often mistook the change from one guest to another: 30 levels were 24% of the gap off on average, and mostly too high. The tests of the method as it's run here weren't blind: the calculation, and our rules for which values count, were refined after results on those cases had been seen, though nothing was fitted to them."}, "values": {"host_band_gap_eV": 0.91, "stable_charges": [0, -1, -2], "further_charges_may_be_stable": true, "transition_levels": [{"charges": "0/-1", "above_valence_band_eV": 0.41, "below_conduction_band_eV": 0.51}, {"charges": "-1/-2", "above_valence_band_eV": 0.83, "below_conduction_band_eV": 0.08}], "capture_of_a_carrier": {"check_of_the_relaxation_energy": {"method": "r²SCAN in VASP, on its own structures, corrected for each cell's size", "in_the_first_supercell_at_one_k_point_eV": 0.13, "in_96_atoms_with_four_k_points_eV": 0.1}, "charge_before": 0, "captures": "electron", "zero_phonon_line_eV": 0.51, "relaxation_energy_eV": 0.14, "mean_phonon_energy_meV": 29, "huang_rhys_factor": 4.8, "classical_barrier_to_nonradiative_capture_eV": 0.25, "emission_peak_if_radiative_eV": 0.37, "emission_width_at_300_K_eV": 0.21}}}, "DD-RSH-CAM": {"method": {"name": "DD-RSH-CAM supercell at one k-point, with the atoms relaxed from where r²SCAN left them after a search in PBEsol, and corrected for its size, with r²SCAN's changes of energy in a larger supercell of 96 atoms at four k-points", "program": "Our DFT code, after the semilocal runs in VASP 6.6.1, with our own scripts for the search, the relaxations and the size correction", "known_error": "As it's run here, against 42 measured levels of 3d metals on a site (19 in Si or Ge), this method was 0.23 eV off on average, or 19% of the gap (89% at worst), where guessing mid-gap is 24% off. Any that it didn't find in the gap (7) count as at its edge. That missed our pass mark, since it often mistook the change from one guest to another. It gave no value for 3 more. As it's run here, 27 levels of 3d metals were 0.44 eV from measured ones on average, or 51% of their mean depth. We count that as a miss. Any that it didn't find in the gap (7) count as at its edge. It gave no value for 3 more, which may be the harder ones. For impurities of all sorts it missed our pass mark in Ge, since it lacked over a fifth of the levels and it often mistook the change from one guest to another: 30 levels were 23% of the gap off on average, and mostly too high. The tests of the method as it's run here weren't blind: the calculation, and our rules for which values count, were refined after results on those cases had been seen, though nothing was fitted to them."}, "values": {"host_band_gap_eV": 0.86, "stable_charges": [0, -1, -2], "further_charges_may_be_stable": true, "transition_levels": [{"charges": "0/-1", "above_valence_band_eV": 0.45, "below_conduction_band_eV": 0.42}, {"charges": "-1/-2", "above_valence_band_eV": 0.84, "below_conduction_band_eV": 0.02}]}}}, "formation_energy_from_the_elements_in_mid_gap": {"about": "The guest comes from its element at 0 K, and any atom that it replaces returns to its own, so no compound limits their chemical potentials. The Fermi level is in the middle of HSE06's gap, and each method has its own lowest charge there. The elements have r²SCAN's structures and magnetic orders in each method, but for weak moments and moves worth under 0.05 eV, and any change that r²SCAN found in a larger supercell is added in each. Unless it's noted otherwise, the r²SCAN and rev-vdW-DF2 values are VASP's, shifted by our DFT code's difference from it on single points in r²SCAN. The HSE06 value comes from the same code and supercells as its levels, with no dispersion forces. The rev-vdW-DF2 value comes from single points in VASP on r²SCAN's structures and spins, at each charge within 0.5 eV of the lowest in r²SCAN. HSE06's and rev-vdW-DF2's formation energies haven't been checked against measurements. The charge in mid-gap is 0 in r²SCAN, −1 in HSE06, −1 in rev-vdW-DF2.", "r²SCAN": {"program": "VASP, shifted towards our DFT code", "charge": 0, "energy_eV": 2.29}, "HSE06": {"program": "our DFT code", "charge": -1, "energy_eV": 2.54, "by_charge_with_fermi_level_at_valence_band_top_eV": {"0": 2.59, "−1": 3.0, "−2": 3.83}}, "rev-vdW-DF2": {"program": "VASP, shifted towards our DFT code", "charge": -1, "energy_eV": 1.91}, "agreement": {"on_the_sign": "they agree", "spread_eV": 0.63, "spread_as_percent_of_the_mean_size": 28}}, "explaining_quantities": {"about": "These are for the first supercell, and the charges that came out stable, except those whose energy is only an estimate. Each functional relaxes from the last one's structure, and stops once it's predicted to gain under 8 meV more (16 in r²SCAN, after its first step), so distances may be a few hundredths of an Å off its own minimum, or still the last one's. One k-point can split bonds that should be equal, by as much as 6% for a soft centre in a narrow gap, and so a splitting of that size doesn't show a real distortion. A guest's move off its site may be false too. Orbitals are Kohn–Sham ones at the supercell's one k-point, which misses the band edges, and count from that functional's own valence-band top with no correction for the cell's charge, so they aren't transition levels. The nearest atoms needn't all be bonded.", "host_band_edges_on_r²SCAN's_structure_with_the_mean_potentials_aligned": {"r²SCAN": {"valence_band_top_eV": 0.0, "conduction_band_bottom_eV": 0.57}, "HSE06": {"valence_band_top_eV": -0.23, "conduction_band_bottom_eV": 0.69}}, "host_static_permittivity_in_r²SCAN_principal_values": [12.4, 12.4, 12.4], "r²SCAN": {"moments_and_shares": "within VASP's atomic spheres", "nearest_atoms_of_the_replaced_atom_Å": {"Si": [2.39, 2.39, 2.4, 2.4]}, "by_charge": {"0": {"nearest_atoms_Å": {"Si": [2.3, 2.3, 2.32, 2.32]}, "guest_off_its_site_Å": 0.01, "largest_move_of_a_host_atom_Å": 0.17, "the_cell's_moment_μB": 1, "moment_on_the_guest_μB": 0.13, "highest_filled_orbital": {"eV": -0.13, "percent_on_the_guest": 25}, "lowest_empty_orbital": {"eV": 0.3, "percent_on_the_guest": 27}}, "-1": {"nearest_atoms_Å": {"Si": [2.26, 2.26, 2.29, 2.29]}, "guest_off_its_site_Å": 0.07, "largest_move_of_a_host_atom_Å": 0.21, "the_cell's_moment_μB": 0, "highest_filled_orbital": {"eV": 0.08, "percent_on_the_guest": 27}, "lowest_empty_orbital": {"eV": 0.58, "percent_on_the_guest": 22}}, "-2": {"nearest_atoms_Å": {"Si": [2.25, 2.25, 2.27, 2.27]}, "guest_off_its_site_Å": 0.04, "largest_move_of_a_host_atom_Å": 0.17, "the_cell's_moment_μB": 1, "moment_on_the_guest_μB": 0.13, "highest_filled_orbital": {"eV": 0.44, "percent_on_the_guest": 22}, "lowest_empty_orbital": {"eV": 0.78, "percent_on_the_guest": 26}}}}, "HSE06": {"moments_and_shares": "Hirshfeld's and Voronoi's, in our DFT code", "nearest_atoms_of_the_replaced_atom_Å": {"Si": [2.39, 2.39, 2.4, 2.4]}, "by_charge": {"+1": {"is_settled": false, "nearest_atoms_Å": {"Si": [2.34, 2.35, 2.36, 2.36]}, "guest_off_its_site_Å": 0.05, "largest_move_of_a_host_atom_Å": 0.25, "the_cell's_moment_μB": 0, "highest_filled_orbital": {"eV": -0.44, "percent_on_the_guest": 7}, "lowest_empty_orbital": {"eV": 0.46, "percent_on_the_guest": 16}}, "0": {"nearest_atoms_Å": {"Si": [2.31, 2.31, 2.34, 2.34]}, "guest_off_its_site_Å": 0.01, "largest_move_of_a_host_atom_Å": 0.19, "the_cell's_moment_μB": 1, "moment_on_the_guest_μB": 0.19, "highest_filled_orbital": {"eV": -0.16, "percent_on_the_guest": 15}, "lowest_empty_orbital": {"eV": 0.65, "percent_on_the_guest": 18}}, "-1": {"nearest_atoms_Å": {"Si": [2.27, 2.27, 2.31, 2.31]}, "guest_off_its_site_Å": 0.08, "largest_move_of_a_host_atom_Å": 0.23, "the_cell's_moment_μB": 0, "highest_filled_orbital": {"eV": 0.03, "percent_on_the_guest": 16}, "lowest_empty_orbital": {"eV": 0.92, "percent_on_the_guest": 15}}, "-2": {"nearest_atoms_Å": {"Si": [2.26, 2.26, 2.28, 2.28]}, "guest_off_its_site_Å": 0.04, "largest_move_of_a_host_atom_Å": 0.17, "the_cell's_moment_μB": 1, "moment_on_the_guest_μB": 0.18, "highest_filled_orbital": {"eV": 0.4, "percent_on_the_guest": 13}, "lowest_empty_orbital": {"eV": 1.13, "percent_on_the_guest": 17}}}}, "DD-RSH-CAM": {"moments_and_shares": "Hirshfeld's and Voronoi's, in our DFT code", "nearest_atoms_of_the_replaced_atom_Å": {"Si": [2.39, 2.39, 2.4, 2.4]}, "by_charge": {"+1": {"is_settled": false, "nearest_atoms_Å": {"Si": [2.35, 2.36, 2.37, 2.37]}, "guest_off_its_site_Å": 0.05, "largest_move_of_a_host_atom_Å": 0.26, "the_cell's_moment_μB": 0, "highest_filled_orbital": {"eV": -0.42, "percent_on_the_guest": 7}, "lowest_empty_orbital": {"eV": 0.49, "percent_on_the_guest": 14}}, "0": {"nearest_atoms_Å": {"Si": [2.32, 2.32, 2.35, 2.35]}, "guest_off_its_site_Å": 0.01, "largest_move_of_a_host_atom_Å": 0.19, "the_cell's_moment_μB": 1, "moment_on_the_guest_μB": 0.17, "highest_filled_orbital": {"eV": -0.12, "percent_on_the_guest": 14}, "lowest_empty_orbital": {"eV": 0.67, "percent_on_the_guest": 15}}, "-1": {"nearest_atoms_Å": {"Si": [2.28, 2.28, 2.32, 2.32]}, "guest_off_its_site_Å": 0.07, "largest_move_of_a_host_atom_Å": 0.23, "the_cell's_moment_μB": 0, "highest_filled_orbital": {"eV": 0.06, "percent_on_the_guest": 15}, "lowest_empty_orbital": {"eV": 0.93, "percent_on_the_guest": 13}}, "-2": {"nearest_atoms_Å": {"Si": [2.27, 2.27, 2.29, 2.29]}, "guest_off_its_site_Å": 0.04, "largest_move_of_a_host_atom_Å": 0.16, "the_cell's_moment_μB": 1, "moment_on_the_guest_μB": 0.17, "highest_filled_orbital": {"eV": 0.4, "percent_on_the_guest": 11}, "lowest_empty_orbital": {"eV": 1.13, "percent_on_the_guest": 15}}}}}, "structure": {"host": {"relaxed_in": "r²SCAN", "relaxed_by": "our DFT code", "cell": {"a": 3.886, "c": 5.493}, "sites": [["Ge", "1a", 0, 0, 0], ["Si", "1c", 0.5, 0.5, 0.5], ["Si", "2g", 0, 0.5, 0.2549]], "starting_structure": "an ordered model of a disordered alloy, made by putting other elements into a structure from the Materials Project or the Crystallography Open Database and relaxing it with the learned potential PET-OMat"}, "defect_in_r²SCAN": {"supercell_vectors_Å": [[-3.886, -7.771, -5.493], [3.886, -7.771, 5.493], [-7.771, 3.886, 5.493]], "the_16_nearest_atoms_from_the_guest_by_charge_Å": {"0": [["Si", 1.8, -0.02, -1.42], ["Si", -1.81, -0.01, -1.41], ["Si", 0.0, -1.79, 1.47], ["Si", 0.0, 1.79, 1.48], ["Ge", 0.01, 3.76, 0.01], ["Ge", -0.01, -3.78, 0.02], ["Ge", 3.79, -0.01, -0.01], ["Ge", -3.8, -0.01, -0.02], ["Si", 1.93, 1.92, -2.77], ["Si", -1.95, 1.93, -2.76], ["Si", -1.94, -1.96, -2.76], ["Si", -1.94, -1.94, 2.78], ["Si", -1.95, 1.93, 2.78], ["Si", 1.94, -1.95, -2.78], ["Si", 1.94, 1.94, 2.79], ["Si", 1.94, -1.95, 2.79]], "-1": [["Si", 1.86, -0.02, -1.27], ["Si", -1.86, 0.0, -1.28], ["Si", -0.01, 1.73, 1.51], ["Si", 0.02, -1.74, 1.49], ["Ge", -0.01, 3.75, 0.07], ["Ge", 0.01, -3.76, 0.07], ["Si", 1.96, 1.89, -2.67], ["Si", -1.94, -1.92, -2.68], ["Si", -1.96, 1.91, -2.68], ["Si", 1.98, -1.91, -2.69], ["Ge", -3.86, -0.01, 0.02], ["Ge", 3.88, 0.0, 0.03], ["Si", -1.92, -1.92, 2.82], ["Si", -1.94, 1.93, 2.83], ["Si", 1.94, 1.94, 2.82], ["Si", 1.95, -1.94, 2.83]], "-2": [["Si", -1.84, 0.0, -1.3], ["Si", 1.84, 0.0, -1.29], ["Si", 0.01, -1.77, 1.41], ["Si", 0.01, 1.77, 1.42], ["Ge", -0.01, 3.8, 0.06], ["Ge", 0.01, -3.8, 0.06], ["Si", -1.96, 1.9, -2.69], ["Si", 1.96, 1.9, -2.69], ["Si", -1.95, -1.91, -2.7], ["Si", 1.97, -1.9, -2.7], ["Ge", -3.85, 0.0, -0.01], ["Ge", 3.87, 0.01, 0.0], ["Si", -1.91, -1.94, 2.78], ["Si", -1.91, 1.95, 2.78], ["Si", 1.92, -1.95, 2.78], ["Si", 1.92, 1.96, 2.78]]}}}, "notes": {"on all the methods": ["Charges from +1 to −3 were calculated, in a supercell of 48 atoms whose images lie 10.3 Å apart. There, at one mean-value k-point, away from Γ, VASP relaxed 40 defect structures with PBEsol, and then, with r²SCAN, the best at each charge that the defect held. A relaxation stops, often at its first step in the second functional, once it is predicted to gain under 4 meV more in the first or 8 meV in the second (16 after its first step), and that gain is counted. One that runs out of steps may have up to 50 meV left. The size correction (after Kumagai and Oba) uses a static permittivity of 12.4. Of the structures in PBEsol, 24 began from random distortions, at charges of +1, 0, −1 and −2. Where PBEsol left other forms near the best there, the lowest few were relaxed in r²SCAN too. That stage found no clearly lower state that is counted.", "Only the nearest neighbours are listed, so longer bonds may be left out.", "Every value leaves out spin–orbit coupling, which in r²SCAN narrows the host's gap by 0.04 eV (7%).", "The host was relaxed with its symmetry kept. On a coarser k-mesh that both codes took, VASP's gap with the supercell's PAW files differs from our DFT code's in HSE06 by +0.010 eV (+1.1%), and in DD-RSH-CAM by +0.031 eV (+3.5%).", "DD-RSH-CAM's share of exact exchange comes from the electronic permittivity in r²SCAN, and wasn't made self-consistent. Fitted to the screening in the random-phase approximation on r²SCAN's bands, its inverse range is 1.23 Å⁻¹.", "The search can still miss a lower structure. In 91 settled defects of a random sample, twelve further random starting structures at each charge that they held lowered the least energy at some Fermi level by over 0.1 eV in 11, in r²SCAN's first supercell. The median of those falls was 0.4 eV (17% of the gap), and the largest 1.9 eV. Counting unstable charges too, 27 of 424 states fell by over 0.1 eV. This record's values include no such further random structures.", "To scale any error here, 0.1 eV is 11% of this crystal's gap in HSE06. The tests and other runs of ours that the methods' notes cite mostly used earlier builds of the programs."], "on r²SCAN": ["Aligned by the mean electrostatic potential, HSE06's valence-band top lies 0.23 eV below r²SCAN's, and its conduction-band bottom 0.12 eV above r²SCAN's, whose gap is 0.57 eV with the supercell's settings. Unless it is said below, a deep level stays put while those edges move, so its depth changes by that edge's shift.", "With r²SCAN, VASP also relaxed the states that are stable or nearly so in a larger supercell, of 96 atoms whose images lie 13.5 Å apart, and corrected them likewise. That changed their energies by +0.34 eV at 0, +0.27 eV at −1 and +0.11 eV at −2. In that cell they and the perfect crystal were last relaxed with four k-points in place of one, which by itself changed their energies by up to 0.11 eV. The results include those changes, while the structures and the relaxation that follows a capture are the first cell's. Any other charge takes the change of the nearest one that was repeated. Counting from the valence-band top, the first cell alone gave (0/−1) at 0.53 eV. A still larger cell might move (−1/−2) and the formation energy by up to as much again, either way.", "Where one more hole or electron leaves the structure and the other spins much as they were, the number of such carriers that are taken to move with their band edge grows by at most one, and beyond the stable charges it doesn't fall. ", "No positive state was found to be stable in the gap (though the crossing (+1/0) lies only 0.15 eV inside the valence band).", "At a charge of −2, with one unpaired electron and 53% of the atoms' spin on one Cu and two Si, it has 4 Si at 2.26 Å, where Ge had 4 Si at 2.39 Å. At a charge of −1, it has 4 Si at 2.26 to 2.29 Å, where Ge had 4 Si at 2.39 Å. At a charge of 0, with one unpaired electron and 60% of the atoms' spin on one Cu and two Si, it has 4 Si at 2.30 to 2.32 Å, where Ge had 4 Si at 2.39 Å.", "These energies put the crystal 8 meV per atom above its competing phases of other formulas, which is within the functional's error, so it is taken as level with them, which narrows the chemical potentials' range or fixes them.", "At a charge of −1 the defect can capture a hole from the valence-band top, which frees 0.47 eV. The atoms then move, by 1.8 amu^½ Å in mass-weighted distance, and give 0.12 eV to phonons, so the emission peaks at 0.35 eV. By the forces that set off that motion, the phonons' mean energy is 31 meV, and so the Huang–Rhys factor is 3.9. That makes the band 0.15 eV wide at half its height in the cold, and 0.20 eV at 300 K. The two states' parabolas cross 0.25 eV up, which is the classical barrier to capture without light. Any error in HSE06's gap passes into these energies. Stiff modes rule the phonons' mean energy, so the Huang–Rhys factor is a lower bound. This isn't the light of a transition within Cu's own d or f shells, which wasn't calculated. In our tests of an earlier version of this method in GaN, emission peaks were 0.15 to 0.9 eV too low, or 4 to 26% of its gap.", "Where Cu has a partly filled d or f shell, its levels are less sure, since r²SCAN misplaces such a shell. That near the conduction-band bottom, and at so high a charge, (−1/−2) may not lie in the gap at all, given the error of the correction for the cell's size.", "At a charge of +1 and −3, where it isn't stable, the last carriers may be the band's own, which only so small a cell holds near the defect. The level (−1/−2) lies inside r²SCAN's own conduction band, and would leave the gap if it moved with that edge to HSE06's.", "The chemical potentials rest on energies at 0 K in r²SCAN, by our DFT code, of the elements, the host and any competing phases, each relaxed within its symmetry and searched for lower magnetic states in small cells. Those phases were picked from lists of known and predicted crystals by earlier calculations and learned potentials' estimates, so one may have been missed. Unmeasured cells that seem to be only the host with a little of the guest weren't counted.", "The potentials depend on a compound of which our lists have no measured structure. If it isn't really so stable, the defect would usually cost less."], "on HSE06": ["Our DFT code then relaxed the perfect cell and seven of the defect's structures in HSE06, on the same lattice. The perfect cell's atoms hardly moved. The valence-band top and the gap of 0.91 eV are HSE06's by our DFT code for the crystal's own cell, whose atoms were relaxed likewise, but on a k-mesh and with its symmetry kept. That narrowed the gap by 0.01 eV.", "A charge of +1 isn't counted, since its last carriers may belong to the host, and stay near the defect only in so small a cell. But it may be a real state of the defect.", "At each structure's end our DFT code searched for a lower electronic state, with the net spin free. The atoms were held in that search, so it can miss a state that is lower only once they have moved. For the states that count it found none more than 0.03 eV lower.", "With r²SCAN, VASP also relaxed the states that are stable or nearly so in a larger supercell, of 96 atoms whose images lie 13.5 Å apart, and corrected them likewise. That changed their energies by +0.34 eV at 0, +0.27 eV at −1 and +0.11 eV at −2. In that cell they and the perfect crystal were last relaxed with four k-points in place of one, which by itself changed their energies by up to 0.11 eV. HSE06 wasn't run in that cell, and its energies at those charges are given the same changes. A still larger cell might move a level by up to as much again, either way. Any other charge takes the change of the nearest one that was repeated.", "As the Fermi level rises through the gap, the defect's charge seems to go from +1 to 0, then −1, then −2. (+1/0) isn't settled, and came out 0.03 eV above the valence-band top and 0.89 eV below the conduction-band bottom. (0/−1) lies 0.41 eV above the valence-band top and 0.51 eV below the conduction-band bottom. (−1/−2) lies 0.83 eV above the valence-band top and 0.08 eV below the conduction-band bottom.", "Counting from the valence-band top, the study from r²SCAN's energies, in HSE06's gap of 0.92 eV on r²SCAN's structure, has (0/−1) at 0.47 eV; (−1/−2) at 0.90 eV.", "At a charge of −2, with one unpaired electron and 50% of the atoms' spin on one Cu and two Si, it has 4 Si at 2.27 Å, where Ge had 4 Si at 2.39 Å. At a charge of −1, it has 4 Si at 2.27 to 2.31 Å, where Ge had 4 Si at 2.39 Å. At a charge of 0, with one unpaired electron and 54% of the atoms' spin on one Cu and two Si, it has 4 Si at 2.31 to 2.34 Å, where Ge had 4 Si at 2.39 Å. At a charge of +1, it has 4 Si at 2.35 Å, where Ge had 4 Si at 2.39 Å.", "The defect's own relaxation in HSE06 gained 0.03 eV at +1, 0.02 eV at 0, 0.02 eV at −1, 0.01 eV at −2 and 0.01 eV at −3.", "At a charge of 0 the defect can capture an electron from the conduction-band bottom, which frees 0.51 eV. The atoms then move, by 2.0 amu^½ Å in mass-weighted distance, and give 0.14 eV to phonons, so the emission peaks at 0.37 eV. By the forces that set off that motion, the phonons' mean energy is 29 meV, and so the Huang–Rhys factor is 4.8. That makes the band 0.15 eV wide at half its height in the cold, and 0.21 eV at 300 K. The two states' parabolas cross 0.25 eV up, which is the classical barrier to capture without light. Any error in HSE06's gap passes into these energies. Stiff modes rule the phonons' mean energy, so the Huang–Rhys factor is a lower bound. This isn't the light of a transition within Cu's own d or f shells, which wasn't calculated. This hybrid's light, as it's calculated here, wasn't checked against measurement.", "Where Cu has a partly filled d or f shell, its levels are less sure, since its starting structures and spins come from semilocal functionals, and a hybrid too can misplace such a shell. That near the conduction-band bottom, and at so high a charge, (−1/−2) may not lie in the gap at all, given the error of the correction for the cell's size."], "on DD-RSH-CAM": ["Our DFT code then relaxed the perfect cell and seven of the defect's structures in DD-RSH-CAM, on the same lattice. The perfect cell's atoms hardly moved. The valence-band top and the gap of 0.86 eV are DD-RSH-CAM's by our DFT code for the crystal's own cell, whose atoms were relaxed likewise, but on a k-mesh and with its symmetry kept. That narrowed the gap by 0.03 eV. DD-RSH-CAM's share of exact exchange falls from 100% at short range to 8% at long range, which is the inverse of the crystal's electronic permittivity, and is half way between at 0.4 Å.", "A charge of +1 isn't counted, since its last carriers may belong to the host, and stay near the defect only in so small a cell. But it may be a real state of the defect.", "At each structure's end our DFT code searched for a lower electronic state, with the net spin free. The atoms were held in that search, so it can miss a state that is lower only once they have moved. For the states that count it found none more than 0.03 eV lower.", "With r²SCAN, VASP also relaxed the states that are stable or nearly so in a larger supercell, of 96 atoms whose images lie 13.5 Å apart, and corrected them likewise. That changed their energies by +0.34 eV at 0, +0.27 eV at −1 and +0.11 eV at −2. In that cell they and the perfect crystal were last relaxed with four k-points in place of one, which by itself changed their energies by up to 0.11 eV. DD-RSH-CAM wasn't run in that cell, and its energies at those charges are given the same changes. A still larger cell might move a level by up to as much again, either way. Any other charge takes the change of the nearest one that was repeated.", "As the Fermi level rises through the gap, the defect's charge seems to go from +1 to 0, then −1, then −2. (+1/0) isn't settled, and came out 0.08 eV above the valence-band top and 0.79 eV below the conduction-band bottom. (0/−1) lies 0.45 eV above the valence-band top and 0.42 eV below the conduction-band bottom. (−1/−2) lies 0.84 eV above the valence-band top and 0.02 eV below the conduction-band bottom.", "Counting from the valence-band top, the study from r²SCAN's energies, in HSE06's gap of 0.9 eV, has (0/−1) at 0.47 eV; (−1/−2) at 0.90 eV. That puts (0/−1) 0.45 eV and (−1/−2) 0.02 eV below HSE06's conduction-band bottom.", "At a charge of −2, with one unpaired electron and 49% of the atoms' spin on one Cu and two Si, it has 4 Si at 2.28 Å, where Ge had 4 Si at 2.39 Å. At a charge of −1, it has 4 Si at 2.28 to 2.32 Å, where Ge had 4 Si at 2.39 Å. At a charge of 0, with one unpaired electron and 53% of the atoms' spin on two Si and one Cu, it has 4 Si at 2.32 to 2.35 Å, where Ge had 4 Si at 2.39 Å. At a charge of +1, it has 4 Si at 2.36 Å, where Ge had 4 Si at 2.39 Å.", "The defect's own relaxation in DD-RSH-CAM gained 0.05 eV at +1, 0.04 eV at 0, 0.04 eV at −1, 0.03 eV at −2 and 0.03 eV at −3.", "At a charge of −1 the defect can capture a hole from the valence-band top, which frees 0.45 eV. The atoms then move, by 2.0 amu^½ Å in mass-weighted distance, and give 0.17 eV to phonons, so the emission peaks at 0.28 eV. By the forces that set off that motion, the phonons' mean energy is 31 meV, and so the Huang–Rhys factor is 5.6. That makes the band 0.17 eV wide at half its height in the cold, and 0.23 eV at 300 K. The two states' parabolas cross 0.11 eV up, which is the classical barrier to capture without light. Any error in DD-RSH-CAM's gap passes into these energies. Stiff modes rule the phonons' mean energy, so the Huang–Rhys factor is a lower bound. This isn't the light of a transition within Cu's own d or f shells, which wasn't calculated. This hybrid's light, as it's calculated here, wasn't checked against measurement.", "Where Cu has a partly filled d or f shell, its levels are less sure, since its starting structures and spins come from semilocal functionals, and a hybrid too can misplace such a shell. That near the conduction-band bottom, and at so high a charge, (−1/−2) may not lie in the gap at all, given the error of the correction for the cell's size."]}, "run_times": ["HSE06 single point, with a search for lower states, in our DFT code, 2 runs (48 atoms): 72 to 95 s each on 8 vCPUs (AMD EPYC, Intel Xeon).", "HSE06 relaxation, with a search for lower states, in our DFT code, 8 runs (48 atoms): 81 to 1,447 s each on 8 vCPUs (AMD EPYC, Intel Xeon).", "HSE06 band edges of the host in our DFT code, 2 runs (4 atoms): 7 to 11 s each on 16 vCPUs (AMD EPYC, Intel Xeon).", "HSE06 relaxation of the host's own cell in our DFT code (4 atoms): 11 s on 8 vCPUs (Intel Xeon).", "DD-RSH-CAM single point, with a search for lower states, in our DFT code, 2 runs (48 atoms): 224 to 676 s each on 8 vCPUs (Intel Xeon).", "DD-RSH-CAM relaxation, with a search for lower states, in our DFT code, 8 runs (48 atoms): 62 to 3,118 s each on 8 vCPUs (AMD EPYC, Intel Xeon).", "DD-RSH-CAM band edges of the host in our DFT code, 2 runs (4 atoms): 9 to 14 s each on 16 vCPUs (AMD EPYC, Intel Xeon).", "DD-RSH-CAM relaxation of the host's own cell in our DFT code (4 atoms): 11 s on 8 vCPUs (AMD EPYC).", "HSE06 single point of a reference in our DFT code, 2 runs (1 to 2 atoms): 14 to 18 s each on 8 vCPUs (AMD EPYC).", "r²SCAN single point, with a search for lower states, in our DFT code, 4 runs (48 atoms): 42 to 80 s each on 8 vCPUs (AMD EPYC, Intel Xeon).", "r²SCAN single point of a reference in our DFT code, 2 runs (1 to 2 atoms): 3 to 4 s each on 8 vCPUs (AMD EPYC).", "G₀W₀ of the host in our DFT code (4 atoms): 11 s on 16 vCPUs (Intel Xeon).", "G₀W₀ of a doped supercell in our DFT code (48 atoms): 42 s on 16 vCPUs (Intel Xeon)."]}